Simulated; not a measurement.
{"title": "Cl• breaking the Si–Si back bond of (*Si)₂SiCl₂, on Si(111), with one H on each top Si atom (after 1 HCl)", "sort": "a radical's attack on a back bond", "process": "chemical etching, by neutral molecules or atoms in a vacuum, with no ions, light or solvent", "equation": "(*Si)₂SiCl₂ + Cl(g) → (*Si)SiCl₃ + *Si•", "notation": "A star marks an atom that is bound to the rest of the solid, a dot a dangling bond, and (g) one molecule or atom in the gas.", "surface": "Si(111), with one H on each top Si atom. On the reacting Si atom, Cl took the place of H. The surface had already been through (*Si)₃SiCl + HCl(g) → (*Si)₂SiCl₂ + *SiH. Each earlier step gave the lowest such product that a search found, whatever its barrier.", "molecules": ["Cl, chlorine atom"], "series": [{"series": "A radical breaks one of a surface atom's bonds (the etchant: Cl; the atom's end groups: Cl₂; the atom's bonds to the solid: 2; the atom that the radical attacks: the reacting one; the earlier steps: 1 × HCl; the kind of bond: one to the solid)", "what_changes": "the surface and its site, and where an atom has unlike bonds the one that breaks", "here": "Si(111), with one H on each top Si atom; site 1; (*Si)₂SiCl₂; bond to *Si (a back bond)"}, {"series": "A radical breaks one of a surface atom's bonds (the etchant: Cl; the surface: Si(111), with one H on each top Si atom; the site: 1; the atom's end groups at first: Cl; the atom that the radical attacks: the reacting one; the kind of bond: one to the solid; the earlier steps' gas: HCl)", "what_changes": "the number of earlier steps on that atom", "here": "1, (*Si)₂SiCl₂, bond to *Si (a back bond)"}, {"series": "A radical breaks one of a surface atom's bonds (the etchant: X; the surface: Si(111), with one H on each top Si atom; the site: 1; the bond: to *Si (a back bond); the atom's end groups: X₂; the atom's bonds to the solid: 2; the atom that the radical attacks: the reacting one; the earlier steps: 1 × HX)", "what_changes": "the halogen X", "here": "Cl"}], "method": {"slab": "The slab was cut from the bulk crystal, with 3 bilayers and an H-capped back. The lowest bilayer and its H are held. For this record DFT relaxed all but the 27 held atoms of the slab's 74 (Si₅₄H₁₈Cl₂), in a periodic cell of 11.53 by 11.53 Å at 120° (1.15 nm²) that is 25 Å high.", "dft": "Plane-wave PAW DFT, with a cutoff of 510 eV (around which the plane waves fade out), a 2×2 mesh of k-points shifted from Γ by 0.5 and 0.5 of a step, Gaussian smearing of 0.01 eV and a dipole correction. Each gas is one molecule in a box, at the same cutoff. Structures were converged on r²SCAN+rVV10's own forces, to 0.03 eV/Å unless a doubt says otherwise, by our optimiser, in which a learned potential only chooses the next point. Each energy is then a single point with a search for lower electronic states, magnetic ones included. The values in HSE06-D3(BJ), rev-vdW-DF2 and RPBE are such single points on r²SCAN+rVV10's structures, and not those methods' own minima or saddles. RPBE has no dispersion term, so can put a state that dispersion binds, as it does a large adsorbed molecule, far too high.", "search": "Paths were searched with the potential PET-MAD (PET-MAD-S 1.6, learned from r²SCAN without spin), with D3(BJ) added. From 2 choices of reacting atoms it relaxed 80 poses with the bonds half made, tried to climb from 2 of them to saddles, and drove the bonds from 26 other starts, and found 0 paths. The lowest paths, if any, were then tried in DFT. A lower path, or another reaction altogether, may exist. Any barrier between the gas and the path's start wasn't searched for in DFT. Beside those counts, a second search from 22 new starts, with another learned potential, offered DFT one further path. Paths that begin after some other reaction were refused. The lowest product was also sought by a second search, from new starts. Products with no other broken bond were also sought from every side of the bond. The searches for paths gave DFT none of this step. In a further try DFT led the etchant to the bond along 5 open lines, which PET-MAD had helped to choose. On a line, one of the etchant's atoms was held near points 0.2 Å apart while the rest relaxed roughly, and was then let go. Saddles were sought freely from the humps of any line that ended as asked. Of 5 starts, 4 gave the step's new bonds with no other change, and 1 took the etchant to another atom or bond. The path that is given came from that try.", "clusters": "A value “on a cluster” is the slab's in HSE06-D3(BJ), plus the named method's less HSE06-D3(BJ)'s on H12Cl3Si6, which is cut from each structure around the reacting atoms, with H on its 10 cut bonds. A gas is its own cluster. Those runs are the DFT code's, all-electron and scalar-relativistic, with the functionals in x2c-TZVPPall with added diffuse functions, and with no counterpoise correction. CCSD(T) is on restricted Hartree–Fock orbitals, with a frozen core and frozen natural orbitals, in x2c-TZVPPall, and MP2 adds the step to x2c-QZVPPall with diffuse functions, without extrapolating. Whatever the cluster leaves out, such as most of a molecule's binding by dispersion, stays the hybrid's. As a test of the cut, the change from r²SCAN+rVV10 to HSE06-D3(BJ) in the reaction energy differs by 0.03 eV between cluster and slab, or 2% of that value.", "zero_point_terms": "They are harmonic, from the vibrations of 11 atoms at and around the reacting bonds, with all the others held.", "warnings": "The optimiser's points go through the program's interface for dynamics, which can warn of a trajectory's energy whenever the search jumps to an unrelated structure. A real change of electronic state at a given structure shows against its single point, and is then listed as a doubt."}, "known_errors": ["For five abstractions of H from silanes and germane by H or Br atoms in the gas, whose measured activation energies are 0.03 to 0.22 eV, r²SCAN+rVV10 and HSE06-D3(BJ) gave no barrier, and CCSD(T) on r²SCAN+rVV10's paths was 67% too low, so all missed our mark. The highest step of one atom's removal didn't predict the measured activation energies of eight whole etches of Si and SiO₂, and missed our mark. Three of those, all by halogens or their atoms, had a stage for which no path to a stable product was found, and the other five were off by 0.8 eV on average (about 80%).", "In a random 44 steps with a whole barrier, a harder search from another seed moved that by a mean 0.04 eV (3%), and lowered no highest saddle by over 0.05 eV, but in two it found only a barrier 0.3 or 0.5 eV (5 or 48%) higher. Of eight with a partial or stray path, it lowered one by 1.05 eV (75% of those barriers' mean). Of 11 with no barrier, it gave a saddle in one. ", "Energies are electronic ones, extrapolated to no smearing, with no zero-point, thermal or entropy terms and no spin–orbit coupling. They hold for this slab and coverage, and the slab's size wasn't varied for this case.", "A surface that earlier steps prepared may not be in its lowest form. "], "doubts": ["Semilocal DFT spreads an unpaired electron too widely, which usually lowers a radical's barriers, and can remove them.", "Spin–orbit coupling is left out. It lowers a free halogen atom more than a bound one, so energies from the gas are too low, slightly for Cl and most for I.", "Some of these results are doubtful; see the notes after them."], "reacting_bonds": {"mechanism_searched": "The radical binds to the reacting Si atom, and the bond parts. An attack on the bond's other atom is another step.", "site_and_mechanism": "directly", "bonds_to_form": ["Si46–Cl75"], "bonds_to_break": ["Si46–Si45"]}, "outcome": "No barrier was found along this path. DFT followed it to the reacted state. It starts 0.38 eV below the reactants apart, with the gas's nearest atom 3.2 Å from one of the surface's. The etchant was led in along one line, and was let go 2.6 Å from the atom at which it was aimed. From any point to a later one the energy rose by no more than 0.01 eV. A free etchant may well be drawn to another atom first.", "values": [{"quantity": "barrier from the path's start to its end", "definition": "No saddle was found, in r²SCAN+rVV10. The other methods didn't test that.", "eV": {"r²SCAN+rVV10": 0.0}}, {"quantity": "reaction energy", "definition": "The energy of the path's end less that of the reactants apart. It's negative where the step releases energy. The product is the minimum in which this path ends, and may not be the lowest.", "eV": {"r²SCAN+rVV10": -1.78, "CCSD(T) on a cluster": -1.55, "HSE06-D3(BJ)": -1.69, "rev-vdW-DF2": -1.76, "RPBE": -1.41, "ωB97M-V on a cluster": -1.7}, "agreement": "The slab's 3 methods with dispersion agree on the sign, and span 0.09 eV, or 5% of r²SCAN+rVV10's value. RPBE, without dispersion, has the same sign as r²SCAN+rVV10.", "zero_point_term_to_add_eV": {"r²SCAN+rVV10": 0.02}}], "notes": ["A separate search over sites and conformers found no product of this equation alone that lies more than 0.05 eV below this path's."], "states": {"about": "All of these are r²SCAN+rVV10's, unless a key names another method. An atom's number is its place in the cell, and a bonded neighbour is any atom within about 1.3 times the sum of the covalent radii, which at a saddle can be a mere contact. Energies count from the surface before the step, with any arriving gas far away. Stiff vibrations are the harmonic ones above 1300 cm⁻¹, of the atoms around the reacting bonds alone. Bader's charges are left out where their basins were doubtful, and on a slab with covalent bonds between like atoms, where their signs can mislead. Löwdin's are on another scale, and are too positive by the electrons that their orbitals miss, as their mean shows. Atoms' moments are Hirshfeld's. A slab's gap and edges are those of the whole thin slab at its k-points, surface states and underside included, so they aren't the material's own. Those points omit Γ, so they can overstate even the slab's gap, and serve only to compare states. The dipole is the whole cell's, and is positive where its positive end is on top.", "in_order": [{"state": "the surface before the step", "is": "a minimum", "lengths_Å": {"Si46–Si45": 2.38}, "stiff_vibrations_per_cm": [2155, 2188], "bonded_neighbours_Å": {"Si45": "Si48 2.35, Si54 2.35, Si46 2.38, Si30 2.41", "Si46": "Cl73 2.09, Cl72 2.11, Si45 2.38, Si43 2.38"}, "loewdin_charges_e": {"Si45": -0.01, "Si46": 0.64, "mean of all atoms": 0.04}, "gap_eV": {"r²SCAN+rVV10": 1.48, "HSE06-D3(BJ)": 1.9}, "band_edges_from_the_vacuum_eV": {"r²SCAN+rVV10": {"highest_filled": -5.39, "lowest_empty": -3.91}, "HSE06-D3(BJ)": {"highest_filled": -5.64, "lowest_empty": -3.74}}, "dipole_e_Å": -0.2}, {"state": "the arriving gas", "is": "an atom of Cl", "bonded_neighbours_Å": {"Cl75": "none"}, "loewdin_charges_e": {"Cl75": 0.01, "mean of all atoms": 0.01}, "moments_muB": {"molecule": 1.0, "Cl75": 1.0}}, {"state": "the path's start", "is": "no minimum, but the outer end of the line along which the etchant was led", "energy_eV": -0.38, "lengths_Å": {"Si46–Cl75": 4.56, "Si46–Si45": 2.38}}, {"state": "the path's end", "is": "a minimum", "energy_eV": -1.78, "lengths_Å": {"Si46–Cl75": 2.06, "Si46–Si45": 3.75}, "stiff_vibrations_per_cm": [2167, 2177], "bonded_neighbours_Å": {"Si45": "Si30 2.32, Si54 2.33, Si48 2.33", "Si46": "Cl72 2.06, Cl75 2.06, Cl73 2.07, Si43 2.47", "Cl75": "Si46 2.06"}, "loewdin_charges_e": {"Si45": 0.0, "Si46": 0.86, "Cl75": -0.21, "mean of all atoms": 0.04}, "moments_muB": {"cell": 1.0, "Si45": 0.5}, "gap_eV": {"r²SCAN+rVV10": 0.75, "HSE06-D3(BJ)": 1.07}, "dipole_e_Å": -0.2}]}, "structures": {"about": "Positions in Å of the reacting groups and the atoms that hold them, with the vacuum along +z. The minima and saddles are r²SCAN+rVV10's. The slab is periodic in its plane, so two bonded atoms may be printed a cell apart.", "the path's start": "Si30 3.84 2.26 11.52; Si43 1.84 5.51 13.92; Si45 3.78 2.15 13.91; Si46 3.28 4.10 15.19; Si48 5.75 1.07 14.59; Si54 1.84 0.97 14.54; Cl72 2.06 3.40 16.74; Cl73 4.72 4.93 16.44; Cl75 2.38 6.53 18.95", "the path's end": "Si30 3.84 2.22 11.40; Si43 1.86 5.53 14.12; Si45 3.80 2.13 13.72; Si46 3.02 4.83 16.20; Si48 5.73 1.09 14.50; Si54 1.87 1.11 14.53; Cl72 1.72 3.73 17.35; Cl73 4.78 3.78 16.45; Cl75 3.42 6.52 17.31"}, "notes_on_the_results": {"doubts": ["A lower electronic state turned up at the path's end, and was relaxed there. The path itself was followed in a higher one."]}, "run_times": ["r²SCAN+rVV10 relaxation, with the learned potential PET-MAD choosing the steps, 15 runs (72 to 75 atoms): 19 to 903 s each on 16 vCPUs (AMD EPYC, Intel Xeon).", "r²SCAN+rVV10 single point, with a search for lower electronic states, 20 runs (72 to 75 atoms): 44 to 562 s each on 16 vCPUs (AMD EPYC, Intel Xeon).", "search for the lowest product with the learned potential PET-MAD and D3(BJ), 2 runs (74 to 75 atoms): 148 to 173 s each on 16 vCPUs (AMD EPYC, Intel Xeon).", "r²SCAN+rVV10 relaxation of a molecule in the DFT code, with the learned potential PET-MAD choosing the steps, 2 runs (1 to 2 atoms): 11 to 75 s each on 8 vCPUs (AMD EPYC).", "r²SCAN+rVV10 single point of a molecule in the DFT code, with a search for lower electronic states, 2 runs (1 to 2 atoms): 14 to 127 s each on 8 vCPUs (AMD EPYC).", "relaxations with the learned potential PET-MAD and D3(BJ) (74 atoms): 112 s on 8 vCPUs (AMD EPYC).", "search for the step's paths with the learned potential PET-MAD and D3(BJ), 2 runs (75 atoms): 849 to 1,972 s each on 16 vCPUs (AMD EPYC, Intel Xeon).", "starts for a second search with the learned potential PET-MAD and D3(BJ), 2 runs (75 atoms): 136 to 190 s each on 8 vCPUs (AMD EPYC).", "searches for saddles and their ends with a learned potential, and not DFT, 2 runs (75 atoms): 69 to 148 s each on one shared H100.", "single points on a second search's paths with the learned potential PET-MAD and D3(BJ), 2 runs (75 atoms): 43 to 61 s each on 4 vCPUs (AMD EPYC).", "r²SCAN+rVV10 search for saddles and their ends in the DFT code, with the learned potential PET-MAD choosing the steps, 2 runs (75 atoms): 1,511 to 1,631 s each on 16 vCPUs (Intel Xeon).", "rev-vdW-DF2 single point of a molecule in the DFT code, with a search for lower electronic states (1 atoms): 102 s on 8 vCPUs (AMD EPYC).", "RPBE single point of a molecule in the DFT code, with a search for lower electronic states (1 atoms): 35 s on 8 vCPUs (AMD EPYC).", "HSE06-D3(BJ) single point of a molecule in the DFT code, with a search for lower electronic states (1 atoms): 33 s on 8 vCPUs (AMD EPYC).", "rev-vdW-DF2 single point, with a search for lower electronic states, 3 runs (74 to 75 atoms): 35 to 68 s each on 16 vCPUs (AMD EPYC).", "RPBE single point, with a search for lower electronic states, 3 runs (74 to 75 atoms): 42 to 70 s each on 16 vCPUs (AMD EPYC, Intel Xeon).", "HSE06-D3(BJ) single point, with a search for lower electronic states, 2 runs (74 to 75 atoms): 12 to 17 s each on one H200.", "r²SCAN+rVV10 force constants by finite differences in the DFT code, 8 runs (74 to 75 atoms): 349 to 1,361 s each on 16 vCPUs (AMD EPYC, AMD EPYC 9755, Intel Xeon 6975P-C).", "r²SCAN+rVV10 force constants by finite differences in the DFT code (1 atoms): 80 s on 8 vCPUs (AMD EPYC).", "rev-vdW-DF2 single points on 3 structures in the DFT code, with a search for lower electronic states (75 atoms): 138 s on 16 vCPUs (AMD EPYC).", "RPBE single points on 3 structures in the DFT code, with a search for lower electronic states (75 atoms): 255 s on 16 vCPUs (AMD EPYC).", "HSE06-D3(BJ) single points on 3 structures in the DFT code, with a search for lower electronic states (75 atoms): 51 s on one H200.", "search for open lines to the bond with the learned potential PET-MAD and D3(BJ) (75 atoms): 605 s on 16 vCPUs (AMD EPYC).", "r²SCAN+rVV10 search for a direct attack in the DFT code, with the learned potential PET-MAD choosing the steps, 5 runs (75 atoms): 507 to 3,568 s each on 16 vCPUs (AMD EPYC, Intel Xeon).", "first guesses at the step's saddles with the learned potential PET-MAD and D3(BJ) (75 atoms): 146 s on 16 vCPUs (AMD EPYC).", "relaxations with a learned potential, and not DFT (75 atoms): 25 s on one shared H100.", "checks of the proposed structures with the learned potential PET-MAD and D3(BJ) (75 atoms): 21 s on 8 vCPUs (Intel Xeon).", "search for an intact product with the learned potential PET-MAD and D3(BJ) (75 atoms): 318 s on 16 vCPUs (AMD EPYC).", "HSE06-D3(BJ) single point, with a search for lower electronic states (75 atoms): 717 s on 16 vCPUs (Intel Xeon).", "single points of a molecule or a capped cluster in HSE06-D3(BJ), ωB97M-V, r²SCAN+rVV10, in a triple-zeta basis, in the DFT code, 3 runs (1 to 21 atoms): 4 to 125 s each on 8 vCPUs (AMD EPYC, Intel Xeon).", "CCSD(T) of a molecule or a capped cluster in a triple-zeta basis, with MP2 in a quadruple-zeta one, in the DFT code (20 atoms): 227 s on 16 vCPUs (Intel Xeon).", "CCSD(T) of a molecule or a capped cluster in a triple-zeta basis, with MP2 in a quadruple-zeta one, in the DFT code (1 atoms): 3 s on 8 vCPUs (AMD EPYC).", "CCSD(T) of a molecule or a capped cluster in a triple-zeta basis, with MP2 in a quadruple-zeta one, in the DFT code (21 atoms): 385 s on 32 vCPUs (Intel Xeon)."]}